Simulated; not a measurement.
{"formula": "LaMg2P2", "space_group": "P-3m1", "property": "optical response and colour of a metal", "method": {"name": "r²SCAN", "program": "dft", "known_error": "In our tests on 21 metals, its reflectance near 633 nm missed the measured one by 4 percentage points in the median, but by 19 to 28 in copper, TiN and AuAl₂, and in an earlier test by 38 in VN."}, "notes": ["The spectrum is that of independent particles, without local fields or spin–orbit coupling. The free electrons' damping isn't calculated, but taken as 0.1 eV. The transitions between bands are smeared by 0.1 eV, and their lifetimes, which would smooth peaks and dips, are left out.", "A reflectance is a flat surface's at normal incidence, and the colour is that of its mirror reflection in daylight. They and ε are means over polarisations. The film is free-standing and has that mean ε, and the sunlight is AM1.5G. The sphere is far smaller than the wavelength, and a value for a range is a mean over photon energy. The dip is the lowest clear local minimum from 390 to 750 nm, and its place is only rough.", "r²SCAN misplaces the f levels of La, so the transitions from or to them are unreliable.", "The lowest plasmon is taken as the first energy at which ε₁ rises through zero with an ε₂ under 2, or under 5 if that zero is sharp. The strongest peak of energy loss can lie far higher. Over 8 eV ε₁ often grazes zero, so the plasmon can be many eV wide, and another zero could have counted. Its energy hasn't been tested against measurement."], "structure": {"cell": {"a": 4.255, "c": 7.122}, "sites": [["La", "1a", 0, 0, 0], ["Mg", "2d", "1/3", "2/3", 0.3671], ["P", "2d", "1/3", "2/3", 0.7375]], "relaxed_in": "r²SCAN", "starting_structure": "a calculated one from the Open Quantum Materials Database"}, "values": {"unscreened_plasma_energy_of_free_electrons_eV": 3.49, "least_unscreened_plasma_energy_over_polarisations_eV": 0.75, "polarisation_of_plasmon_and_onset": "across c", "lowest_plasmon_eV": 14.34, "interband_onset_eV": 0.5, "reflectance_percent": {"450 nm": 31, "550 nm": 23, "633 nm": 20, "650 nm": 19}, "permittivity_at_633_nm": {"ε1": 6.2, "ε2": 2.5}, "dip_in_reflectance": {"wavelength_nm": 750, "reflectance_percent": 15}, "interband_ε2": {"0.5 eV": 0.75, "0.75 eV": 2.5, "1 eV": 4.3, "1.25 eV": 7.3, "1.5 eV": 3.0, "2 eV": 2.4, "3 eV": 7.5, "5 eV": 13}, "colour_CIELAB": {"L*": 56, "a*": -1, "b*": -11, "C*": 11}, "sunlight_absorbed_by_an_opaque_piece_percent": 64, "daylight_through_a_10_nm_film_percent": 68, "width_of_hyperbolic_range_eV": 0.85, "absorption_of_a_small_sphere_in_water_um2_per_um3": {"400 to 700 nm": 7.0, "700 to 1350 nm": 16}, "mean_interband_ε2_from_800_to_2500_nm": 3.9}, "ground_state": {"method": "r²SCAN", "program": "dft", "energy_above_hull_meV_per_atom": 0, "magnetic_order": "none"}, "notes_on_the_results": {"notes": ["The free electrons' plasma energy is 3.49 eV (4.2 across c and 0.8 along c). The plasmon is given for light polarised across c, where the crystal conducts best. That polarisation's ε₁ first rises through zero at 1.45 eV, but with an ε₂ of 2.3 that is too damped to count as a plasmon. With such a loss a zero counts only if its width is under a fifth of its energy, and this one's width is 0.30 eV. The lowest zero that is sharp, or has little loss, is the plasmon at 14.34 eV.", "Up to 8 eV, the mean ε₂ of the transitions between bands has local peaks of 7.5 at 1.2 eV and 13 at 5.0 eV. For light polarised across c, the ε₂ of the transitions between bands first reaches 1 at 0.50 eV. A clear window, in which it stays under 1 just above the plasmon, is looked for only where the plasmon lies under 5 eV.", "At 633 nm, depending on the polarisation, it reflects 18% across c and 24% along c, a contrast of 6 points.", "Between 0.5 and 5 eV, a small sphere of it in water absorbs with its most prominent peak at 1.32 eV, where its cross-section for each volume is 29 μm² per μm³ and ε is −2.1 + 3.0i for the polarisation that absorbs most. By 5 eV that cross-section has risen further, to 36. The sphere's plasmon needs ε₁ near −3.5 and a small ε₂.", "From 0.3 eV, the lowest energy that is looked at, to 1.15 eV the crystal is hyperbolic: ε₁ is negative for one polarisation and positive for another, and in both larger in size than ε₂. The loss matters least at 0.54 eV, where ε is −49 + 12i across c and 14 + 0.81i along c. Its upper end is set by the positive ε₁, and just beyond it ε is 15 + 16i along c."]}, "run_times": {"this_property": ["r²SCAN single point with independent-particle optics (5 atoms, 600 k-points, 45 empty bands, k·p interpolation between the k-points): 7.7 min on 4 vCPUs (AMD EPYC)."]}}